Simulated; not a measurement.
{"formula": "LiBa2Cu3O6", "space_group": "Fmmm", "property": "magnetic ground state among collinear orders", "method": {"name": "r²SCAN", "program": "dft", "known_error": "On insulators without a U in our tests, it told rightly whether a magnet has a net moment or is an antiferromagnet in 124 of 135, missed measured ordered moments by 0.4 μB on average, and gave an order to 9 of 22 that really have none. Its competing phases and elements may have used any of our builds. Put on one zero, their energies agreed within 0.13 meV per atom in nine of ten, but about one magnetic run in fifty ended in another state."}, "notes": ["The moments are spins alone, and a site's is that within a sphere whose radius is about 0.4 of its atom's shortest bond.", "A label such as Cu2 counts that element's sites, in the structure's order."], "caution": "Some of these results are doubtful; see the notes after them.", "structure": {"cell": {"a": 8.256, "b": 11.451, "c": 13.998}, "sites": [["Li", "8i", 0, 0, 0.1662], ["Ba", "8f", 0.25, 0.25, 0.25], ["Ba", "8h", 0, 0.2696, 0], ["Cu", "8g", 0.1802, 0, 0], ["Cu", "16n", 0.1565, 0, 0.347], ["O", "16m", 0, 0.114, 0.3074], ["O", "32p", 0.1902, 0.1091, 0.0954]], "relaxed_in": "r²SCAN", "starting_structure": "a measured one from the Crystallography Open Database"}, "values": {"magnetic_order": "antiferromagnetic", "kind_of_order_is_decided_in_this_method": true, "net_moment_μB_per_formula_unit": 0.0, "site_moments_μB": {"Cu2": [0.59, -0.59], "O1": [0.22, -0.22], "O2": [0.11, -0.11]}, "list_of_orders": [{"order": "the ground state's order (spins opposed in none of the Cu2–Cu2 pairs at 2.58 Å, all at 3.12 Å, all at 4.28 Å and all at 5.93 Å)", "energy_meV_per_magnetic_atom": -3.8}, {"order": "spins opposed in none of the Cu2–Cu2 pairs at 2.58 Å, all at 3.12 Å, all at 4.28 Å and none at 5.93 Å", "energy_meV_per_magnetic_atom": -2.7}, {"order": "spins opposed in none of the Cu2–Cu2 pairs at 2.58 Å, none at 3.12 Å, all at 4.28 Å and all at 5.93 Å", "energy_meV_per_magnetic_atom": -2.7}, {"order": "spins opposed in none of the Cu2–Cu2 pairs at 2.58 Å, all at 3.12 Å, none at 4.28 Å and all at 5.93 Å", "energy_meV_per_magnetic_atom": -2.2}, {"order": "parallel spins", "energy_meV_per_magnetic_atom": 0}, {"order": "spins opposed in all of the Cu2–Cu2 pairs at 2.58 Å, all at 3.12 Å, all at 4.28 Å and all at 5.93 Å", "energy_meV_per_magnetic_atom": 12.0}]}, "ground_state": {"method": "r²SCAN", "program": "dft", "energy_above_hull_meV_per_atom": 0}, "notes_on_the_results": {"notes": ["By their coarse meshes of k-points, the list's energies can be several meV off.", "Spins are parallel out to 2.58 Å, and opposed in all of the Cu2–Cu2 pairs at 3.12 Å and in all at 4.28 Å.", "This is the lowest state found from 18 collinear starts. The list's distances and energies, per magnetic atom, are from rougher runs with fewer k-points, on the structure relaxed from parallel spins. With the full k-points, and relaxed only where that promised a gain, this state lies 3.8 meV per magnetic atom below parallel spins. Relaxing this order promised next to no gain, so its structure is the one to which the parallel start relaxed. The list leaves out further states, from −1.3 up. The atoms that count as magnetic here are 2/3 of the Cu.", "Without a U, the gap in r²SCAN of a compound with moments on an open d shell can be several times too narrow."]}}